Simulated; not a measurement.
{"formula": "Ca7La4Ge6", "space_group": "C2/m", "property": "relaxed structure and formation energy", "method": {"name": "r²SCAN", "program": "dft", "known_error": "On alloys and other crystals with few anions or none in our tests, it missed measured formation enthalpies by 0.05 eV per atom and volumes by 1.5% on average. Its competing phases and elements may have used any of our builds. Put on one zero, their energies agreed within 0.13 meV per atom in nine of ten, but about one magnetic run in fifty ended in another state."}, "notes": ["A learned potential took the relaxation's first steps, and DFT finished it. No distortion of lower symmetry was looked for, except any that an order of spins or orbitals brings, so the crystal may be unstable against one.", "The hull is built from a list of measured and predicted phases of these elements, in the same method. Most of those were relaxed by a learned potential and then loosely by DFT, which in a few left the potential's cell as it was.", "The states at the Fermi level are averaged over about 0.1 eV.", "A label such as Ca1 counts that element's sites, in the structure's order.", "The formation energy is relative to fcc Ca, double hcp La and diamond Ge.", "Our list of phases has no other structure of this formula, so none was compared.", "r²SCAN can give a metal moments that are too large, or that the real one lacks, and can choose the wrong order."], "caution": "Some of these results are doubtful; see the notes after them.", "values": {"formation_energy_eV_per_atom": -0.713, "energy_above_hull_meV_per_atom": 71, "cohesive_energy_eV_per_atom": 3.86, "band_gap_eV": 0.0, "states_at_fermi_level_per_eV_per_atom": 0.21, "unenhanced_sommerfeld_coefficient_mJ_per_K2_per_mol_of_atoms": 0.49, "density_g_per_cm3": 4.22, "volume_Å3_per_atom": 29.41, "magnetic_order": "antiferromagnetic", "kind_of_order_is_decided_in_this_method": false, "net_moment_μB_per_formula_unit": 0.0, "dimensions_of_bonding": 3, "is_polar": false, "nearest_neighbours_Å": {"Ca–Ge": 2.9, "La–Ge": 3.2, "Ca–Ca": 3.21}, "neighbours": {"Ca1": "4 Ca at 3.21 Å, 4 Ge at 3.21 Å and 4 La (2 at 3.71 and 2 at 4.06 Å) [2 more Ge at 3.94 Å]", "Ca2": "4 Ge (2 at 2.90, 1 at 3.02 and 1 at 3.12 Å), 2 Ca at 3.57 Å and 5 La (2 at 3.65, 2 at 3.83 and 1 at 3.84 Å)", "Ca3": "4 Ge (2 at 2.95, 1 at 3.07 and 1 at 3.08 Å), 3 Ca (2 at 3.21 and 1 at 3.29 Å) and 3 La at 3.74 Å", "Ca4": "4 Ge (1 at 2.95, 2 at 3.17 and 1 at 3.27 Å), 4 Ca (1 at 3.29, 1 at 3.35 and 2 at 3.57 Å) and 1 La at 3.85 Å", "La1": "6 Ge (5 at 3.20 to 3.36 and 1 at 4.11 Å) and 6 Ca at 3.83 to 4.14 Å", "La2": "5 Ge (1 at 3.31, 2 at 3.37 and 2 at 3.38 Å), 7 Ca at 3.65 to 3.85 Å and 2 La at 3.98 Å", "Ge1": "5 Ca (2 at 2.95, 1 at 3.12 and 2 at 3.17 Å) and 4 La (1 at 3.31, 2 at 3.37 and 1 at 4.11 Å) [1 more Ca at 3.94 Å]", "Ge2": "4 Ca (2 at 2.90, 1 at 2.95 and 1 at 3.27 Å) and 3 La (1 at 3.20 and 2 at 3.24 Å)", "Ge3": "5 Ca at 3.02 to 3.21 Å and 4 La (2 at 3.36 and 2 at 3.38 Å)"}, "lowest_mixture_of_other_formulas": [{"formula": "Ca2Ge", "space_group": "Pnma", "share_of_atoms": 0.529, "formation_energy_eV_per_atom": -0.723, "structure_is_from": "the Materials Project"}, {"formula": "La4Ge3", "space_group": "I-43d", "share_of_atoms": 0.412, "formation_energy_eV_per_atom": -0.974, "structure_is_by_analogy": true}, {"formula": "Ca", "share_of_atoms": 0.059}], "energy_above_that_mixture_meV_per_atom": 71}, "structure": {"cell": {"a": 18.167, "b": 4.721, "c": 13.525, "beta": 120.45}, "sites": [["Ca", "2a", 0, 0, 0], ["Ca", "4i", 0.1901, 0, 0.6573], ["Ca", "4i", 0.4364, 0, 0.0992], ["Ca", "4i", 0.4631, 0, 0.3588], ["La", "4i", 0.1458, 0, 0.3477], ["La", "4i", 0.2324, 0, 0.1044], ["Ge", "4i", 0.1163, 0, 0.8213], ["Ge", "4i", 0.3499, 0, 0.485], ["Ge", "4i", 0.3765, 0, 0.8425]], "relaxed_in": "r²SCAN", "before_relaxation": {"source": "a guess, made by putting other elements into another crystal's structure, and relaxing or resizing it with learned potentials", "space_group": "C2/m", "cell": {"a": 18.244, "b": 4.692, "c": 13.584, "beta": 121.25}, "sites": [["Ca", "2a", 0, 0, 0], ["Ca", "4i", 0.1904, 0, 0.6547], ["Ca", "4i", 0.4447, 0, 0.1112], ["Ca", "4i", 0.4606, 0, 0.3595], ["La", "4i", 0.1482, 0, 0.3498], ["La", "4i", 0.2291, 0, 0.1028], ["Ge", "4i", 0.1223, 0, 0.8261], ["Ge", "4i", 0.3512, 0, 0.4918], ["Ge", "4i", 0.3739, 0, 0.8494]]}}, "notes_on_the_results": {"notes": ["The magnetic order is undecided, since the lowest states are too close to rank with confidence.", "It has no gap, as the valence and conduction bands overlap, by at least 0.24 eV."]}, "run_times": {"relaxation_and_ground_state": ["The learned potential PET-MAD, first guess at the structure, which DFT may not use (17 atoms): 15 s on 4 vCPUs (AMD EPYC).", "r²SCAN single point (17 atoms, 20 k-points, spin-polarised): 50 s on 4 vCPUs (Intel Xeon).", "r²SCAN single point, 21 runs: from 19 s (17 atoms, 108 k-points, light settings) to 3.2 min (34 atoms, 72 k-points, spin-polarised, light settings) on 16 vCPUs, summing to 22 min.", "r²SCAN relaxation (17 atoms, 96 k-points, spin-polarised, 6 steps): 2.6 min on 16 vCPUs (Intel Xeon).", "r²SCAN single point with band energies, 3 runs (34 atoms, 144 k-points, spin-polarised): from 2.0 min (bands at 37 k-points) to 7.5 min (bands at 98 k-points) on 16 vCPUs, summing to 15 min.", "Together these used 11 vCPU-hours."]}}